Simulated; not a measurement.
{"formula": "SrCaTe2", "space_group": "P6_3/mmc", "property": "band gap under pressure", "method": {"name": "r²SCAN+rVV10, from cells of slightly less and more volume with the shape and atoms relaxed, at 0 K", "program": "dft", "known_error": "In our tests of r²SCAN on nine mostly stiff crystals without moments, the gap's dE/d ln V was on average 1.0 eV from the measured one and its dE/dP 7 meV per GPa, though a soft crystal's error per GPa can be many times that."}, "notes": ["The slopes leave out spin–orbit coupling, which can change them.", "The remaining notes are on the crystal's structure and ground state.", "The gap in r²SCAN+rVV10 is typically 20 to 30% too narrow, by our tests.", "With spin–orbit coupling a gap in r²SCAN+rVV10 is usually too narrow, so it needn't be nearer the real one than the gap without."], "caution": "The crystal's structure or ground state is in some doubt; see the notes after the results.", "structure": {"cell": {"a": 4.539, "c": 15.495}, "sites": [["Sr", "2c", "1/3", "2/3", 0.25], ["Ca", "2a", 0, 0, 0], ["Te", "4f", "1/3", "2/3", 0.6166]], "relaxed_in": "r²SCAN+rVV10", "starting_structure": "a calculated one from the Alexandria database"}, "values": {"gap_slope_with_pressure_meV_per_GPa": -58.3, "gap_slope_with_log_volume_eV": 2.23, "least_direct_gap_slope_with_log_volume_eV": 1.01, "hydrostatic_bulk_modulus_GPa": 38.1}, "ground_state": {"method": "r²SCAN+rVV10", "program": "dft", "energy_above_hull_meV_per_atom": 62, "band_gap_eV": 1.77, "band_gap_with_spin_orbit_eV": 1.63, "magnetic_order": "none"}, "notes_on_the_results": {"notes": ["With 2% less and more volume (steps of 0.02 in ln V), and the shape and atoms relaxed, the pressure changes by +0.79 and −0.73 GPa, which is a bulk modulus of 38.1 GPa. Each 1% of volume changes a by 0.36% and c by 0.28%.", "The r²SCAN+rVV10 gap changes by −46 meV when squeezed and by +43 meV when stretched, so dE/d ln V is 2.23 eV and dE/dP is −58.3 meV per GPa.", "The least direct gap changes by −21 meV when squeezed and by +19 meV when stretched, so its dE/d ln V is 1.01 eV and its dE/dP is −26.5 meV per GPa.", "The remaining notes are on the crystal's structure and ground state.", "Another structure of this formula, one from Alexandria in space group R-3m, lies 56 meV per atom below the crystal."]}, "run_times": {"this_property": ["r²SCAN+rVV10 relaxation in a fixed cell, 5 runs (8 atoms, 192 k-points): from 5 s (3 steps) to 12 s (1 step) on 16 vCPUs, summing to 32 s.", "r²SCAN+rVV10 single point with band energies, 3 runs (8 atoms, 50 k-points, bands at 27 k-points): 15 to 49 s each on 4 vCPUs (Intel Xeon), summing to 1.9 min.", "Together these used 16 vCPU-minutes."]}}